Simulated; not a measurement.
{"formula": "Ra2AuInO4", "space_group": "P4/mmm", "property": "spin–orbit splittings at the band edges", "method": {"name": "r²SCAN with spin–orbit coupling", "program": "dft", "known_error": "In our tests on 11 semiconductors with no atom heavier than tellurium, r²SCAN's split-off energies were typically 5% under the measured ones (in Carrier and Wei, arXiv:cond-mat/0403409), while its gaps are usually too narrow, and its spin splittings have had only one test against measurement (Sakano et al., arXiv:1205.3005)."}, "notes": ["The bands, and so the gap, were made self-consistent with spin–orbit coupling, with no atom moved.", "The crystal has an inversion, which with time reversal keeps every level twofold, so no band's spins are split.", "The remaining notes are on the crystal's structure and ground state.", "Nearly all the compounds of Ra from which the hull is built are copies of like elements' compounds, so a missing competing phase is likelier than usual.", "The gap of an oxide of Zn, Cd, In or tetravalent Sn in r²SCAN is often half the real one."], "structure": {"cell": {"a": 4.221, "c": 8.567}, "sites": [["Ra", "2g", 0, 0, 0.2691], ["Au", "1c", 0.5, 0.5, 0], ["In", "1d", 0.5, 0.5, 0.5], ["O", "2e", 0, 0.5, 0.5], ["O", "2h", 0.5, 0.5, 0.234]], "relaxed_in": "r²SCAN", "starting_structure": "a guess, made by putting other elements into another crystal's structure, with its cell estimated from like compounds, by learned potentials and a fit to DFT's volumes"}, "values": {"r²SCAN_gap_without_the_coupling_eV": 1.83, "r²SCAN_gap_with_the_coupling_eV": 1.76, "valence_top_at": "M", "conduction_bottom_at": "Γ", "valence_spin_splitting_meV": 0, "valence_spin_splitting_coefficient_α_eV_Å": 0, "conduction_spin_splitting_meV": 0, "conduction_spin_splitting_coefficient_α_eV_Å": 0}, "ground_state": {"method": "r²SCAN", "program": "dft", "energy_above_hull_meV_per_atom": 0, "magnetic_order": "none"}, "notes_on_the_results": {"notes": ["Without the coupling, the valence edge at M has three levels within 20 meV. With it, the second pair of levels there lies 102 meV lower than the first, and the third 136 meV lower. The closest fit to one threefold level has a split-off energy of 118 meV, with the reverse of the coupling's sign in p orbitals. That doesn't count as a value, since without the coupling another level lies 588 meV lower, and the coupling here may be strong enough to mingle the two.", "Without the coupling, the conduction edge isn't a threefold level that lies clear of the other bands, so it gets no split-off energy."]}, "run_times": {"this_property": ["r²SCAN+SOC single point with band energies (8 atoms, 64 k-points, with a search for the band edges over many further k-points): 1.9 min on 16 vCPUs (Intel Xeon)."]}}